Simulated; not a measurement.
{"formula": "Pr2Sn2O7", "space_group": "Fd-3m", "property": "relaxed structure and formation energy", "method": {"name": "r²SCAN", "program": "our DFT code", "known_error": "On compounds of trivalent lanthanides with 4f in the core in our tests, it missed measured volumes by 1.5% and five formation enthalpies by 0.1 eV per atom on average. Its competing phases and elements may have used any of our builds. Put on one zero, their energies agreed within 0.13 meV per atom in nine of ten, but about one magnetic run in fifty ended in another state."}, "notes": ["A learned potential took the relaxation's first steps, and DFT finished it. No distortion of lower symmetry was looked for, except any that an order of spins or orbitals brings, so the crystal may be unstable against one.", "The values with spin–orbit coupling rest on a further run, with no atom moved. All the others leave it out.", "The hull is built from a list of measured and predicted phases of these elements, in the same method. Most of those were relaxed by a learned potential and then loosely by DFT, which in a few left the potential's cell as it was.", "A label such as O1 counts that element's sites, in the structure's order.", "The formation energy is relative to double hcp Pr, grey Sn and O₂ molecules.", "Our list of phases has no other structure of this formula, so none was compared.", "Pr is calculated as trivalent, with its 4f electrons held in the core, so their moment and levels are left out. Its PAW file is pslibrary's, regenerated with an added f projector that was set by agreement with VASP.", "Holding 4f in the core leaves false steps in formation energy from one lanthanide to the next. In our tests against measurement, and relative to La₂O₃, the sesquioxides in plain r²SCAN are bound too weakly by 0.4 eV for each Pr, 0.25 for Nd and 0.1 for Sm, and too strongly by up to 0.1 for Tb to Er and 0.2 for Tm. Gd's and Lu's, with 4f in the valence, are 0.15 and 0.2 too weak on that scale. The steps are smaller in alloys. The energy above the hull mostly cancels these steps. A frozen 4f shell overstates the lanthanides' contraction. In our r²SCAN tests against measured cells, insulators' volumes were typically 2% too large with Pr or Nd and 1 to 2% too small with Dy to Tm, against 0.5% too large with Y, La or Lu. Pr's filled 4f level can really lie above the anions' bands, and narrow the gap greatly. Pr₂O₃'s measured optical gap is 3.9 eV (quoted by Boust et al., arXiv:2110.00400), while in our test HSE06 gave 5.3 with Pr's 4f shell frozen.", "The gap in r²SCAN is usually too narrow, unless a real 4f level lies inside it.", "Its values with spin–orbit coupling are our DFT code's without it, plus the changes that VASP finds in r²SCAN, since our DFT code can't add it with our PAW files that hold 4f electrons in the core."], "values": {"formation_energy_eV_per_atom": -2.758, "energy_above_hull_meV_per_atom": 0, "band_gap_eV": 3.49, "gap_is_direct": true, "least_direct_gap_eV": 3.49, "density_g_per_cm3": 6.9, "volume_Å3_per_atom": 13.81, "magnetic_order_without_4f_moments": "none", "formation_energy_with_spin_orbit_eV_per_atom": -2.75, "band_gap_with_spin_orbit_eV": 3.48, "least_direct_gap_with_spin_orbit_eV": 3.48, "dimensions_of_bonding": 3, "is_polar": false, "nearest_neighbours_Å": {"Sn–O": 2.08, "Pr–O": 2.31}, "neighbours": {"Pr": "8 O (2 at 2.31 and 6 at 2.61 Å, the nearest two 180° apart)", "Sn": "6 O at 2.08 Å [SnO₆ octahedron, angles 83 to 97°]", "O1": "4 Pr at 2.31 Å", "O2": "2 Sn at 2.08 Å (131° apart) and 2 Pr at 2.61 Å"}, "shortest_distances_of_other_pairs_Å": {"Pr–Pr": 3.77, "Pr–Sn": 3.77, "Sn–Sn": 3.77}, "lowest_mixture_of_other_formulas": [{"formula": "SnO2", "space_group": "P4_2/mnm", "share_of_atoms": 0.545, "formation_energy_eV_per_atom": -1.869, "structure_is_from": "the Materials Project"}, {"formula": "Pr2O3", "space_group": "Ia-3", "share_of_atoms": 0.455, "formation_energy_eV_per_atom": -3.548, "structure_is_from": "the Materials Project"}], "energy_above_that_mixture_meV_per_atom": -126}, "structure": {"origin_choice": 2, "cell": {"a": 10.671}, "sites": [["Pr", "16c", 0, 0, 0], ["Sn", "16d", 0.5, 0.5, 0.5], ["O", "8a", 0.125, 0.125, 0.125], ["O", "48f", 0.4187, 0.125, 0.125]], "relaxed_in": "r²SCAN", "before_relaxation": {"source": "a calculated one from the Materials Project", "space_group": "Fd-3m", "origin_choice": 2, "cell": {"a": 10.67}, "sites": [["Pr", "16c", 0, 0, 0], ["Sn", "16d", 0.5, 0.5, 0.5], ["O", "8a", 0.125, 0.125, 0.125], ["O", "48f", 0.4183, 0.125, 0.125]]}}, "notes_on_the_results": {"notes": ["Through its 8 O, Pr shares edges with 6 Pr and 6 Sn. Through its 6 O, Sn shares edges with 6 Pr, and corners with 6 Sn (Sn–O–Sn 131°).", "The relaxed crystal is itself among the listed phases, one from the Materials Project, and the Materials Project or the COD lists a sample in its space group.", "No moments survive from a start with parallel spins.", "The band gap is direct, at Γ.", "In VASP's r²SCAN, the gap with spin–orbit coupling is 3.48 eV, against 3.49 eV without it."]}, "run_times": {"relaxation_and_ground_state": ["The learned potential PET-OMat, first guess at the structure, which DFT may not use (22 atoms): 8 s on 4 vCPUs (Intel Xeon).", "Our DFT code, r²SCAN single point, 2 runs (22 atoms): 11 s (3×3×3 k-mesh, spin-polarised) and 12 s (5×5×5 k-mesh) on 4 vCPUs (AMD EPYC).", "Our DFT code, r²SCAN relaxation (22 atoms, 3×3×3 k-mesh, 5 steps): 17 s on 4 vCPUs (AMD EPYC).", "Our DFT code, r²SCAN single point with band energies, 2 runs (22 atoms, 3×3×3 k-mesh): 9 s (bands at 2 k-points) and 12 s (bands at 20 k-points) on 4 vCPUs (AMD EPYC)."]}}